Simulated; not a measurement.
{"formula": "Y3ONS2", "space_group": "C2/m", "property": "point defect", "of": {"defect": "O on S's site", "site": ["S", "4i", 0.2152, 0, 0.1519]}, "method": {"name": "DD-RSH-CAM supercell at one k-point, with the atoms held where r²SCAN left them after a search in PBEsol, and corrected for its size", "program": "VASP 6.6.1, with our DFT code for the band gap and the permittivities, and pydefect 0.10.1 for the correction"}, "notes": ["An electron that might trap itself beside it wasn't sought. Only the nearest neighbours are listed, so longer bonds may be left out.", "In our tests on nine oxides of Zn, Cd or main-group metals, DD-RSH-CAM's gap was always wider than the measured one, by 0.7 eV on average. So this gap may be too wide, and levels may lie nearer one edge or both than is given.", "The remaining notes are on the crystal's structure and ground state.", "The gap in r²SCAN is typically 20 to 30% too narrow, by our tests."], "caution": "Some of these results are doubtful; see the notes after them.", "values": {"host_band_gap_eV": 3.81, "stable_charges": [1, 0], "transition_levels": [{"charges": "+1/0", "above_valence_band_eV": 0.86, "below_conduction_band_eV": 2.94}]}, "structure": {"cell": {"a": 15.134, "b": 3.825, "c": 9.522, "beta": 99.54}, "sites": [["Y", "4i", 0.0524, 0, 0.2625], ["Y", "4i", 0.1967, 0, 0.672], ["Y", "4i", 0.3895, 0, 0.0555], ["O", "4i", 0.4599, 0, 0.8613], ["N", "4i", 0.0951, 0, 0.8055], ["S", "4i", 0.2152, 0, 0.1519], ["S", "4i", 0.3648, 0, 0.5302]], "relaxed_in": "r²SCAN", "starting_structure": "a calculated one, made by putting other elements into a structure from the Materials Project or the Crystallography Open Database and relaxing it with the learned potential PET-OMat"}, "ground_state": {"method": "r²SCAN", "program": "our DFT code", "energy_above_hull_meV_per_atom": 7, "magnetic_order": "none"}, "notes_on_the_results": {"notes": ["Charges from +2 to −2 were calculated, in a supercell of 56 atoms whose images lie 9.5 Å apart. There, at one mean-value k-point, away from Γ, VASP relaxed 17 defect structures with PBEsol, and then, with r²SCAN, the best at each charge that the defect held. A relaxation stops, often at its first step in the second functional, once it is predicted to gain under 4 meV more in the first or 8 meV in the second, and that gain is counted. One that runs out of steps may have up to 50 meV left. The size correction (after Kumagai and Oba) uses a static permittivity of 12.4 to 14.9 by axis. Of two sites it is on the one that is lowest at a charge of 0, by 0.53 eV in PBEsol. Its other charges were started only there, and on another site its levels may differ.", "VASP then ran DD-RSH-CAM on two of the defect's structures and on the perfect cell, with the atoms held. Those are the states that were stable in r²SCAN or might become so, and the hybrid hasn't tested any other charge. The valence-band top is the perfect cell's highest level, moved by r²SCAN's step from its k-point to the true top, and the gap of 3.8 eV is DD-RSH-CAM's by our DFT code. DD-RSH-CAM's share of exact exchange falls from 100% at short range to 18% at long range, which is the inverse of the crystal's electronic permittivity, and is half way between at 0.4 Å.", "As the Fermi level rises through the gap, the defect's charge goes from +1 to 0. (+1/0) lies 0.86 eV above the valence-band top and 2.94 eV below the conduction-band bottom. No negative state was found to be stable in the gap.", "Counting from the valence-band top, the study from r²SCAN's energies, in HSE06's gap of 3.2 eV, has (+1/0) at 0.24 eV. That puts (+1/0) 2.99 eV below HSE06's conduction-band bottom. That study's energy at a charge of +1 isn't plain r²SCAN's, whose self-interaction tends to spread a carrier. The trapped hole's energy is taken from its orbital, as calculated in the same structure without that carrier.", "At a charge of 0, it has 3 Y at 2.20 to 2.52 Å and 2 O at 3.30 Å, where S had 6 Y at 2.74 to 3.01 Å and 2 O at 3.25 Å (of which 3 Y are now 3.18 to 3.54 Å away), and lies 0.6 Å off the site. At a charge of +1, with one unpaired electron and 75% of the atoms' spin on one N, it has 3 Y at 2.25 to 2.28 Å and 2 O at 3.23 Å, where S had 6 Y at 2.74 to 3.01 Å and 2 O at 3.25 Å (of which 3 Y are now 3.31 to 3.51 Å away), and lies 0.7 Å off the site.", "At a charge of +1, DD-RSH-CAM leaves a force of 0.7 eV/Å, net of any in the perfect cell, on an atom, so that state might gain up to some tenths of an eV by relaxing."], "on_the_method": {"known_error": "This sort of defect wasn't checked systematically, but donors' levels deeper than 0.1 eV were 0.4 eV from measured ones on average, and anion vacancies' 0.2 eV."}}, "run_times": {"this_property": ["Our DFT code, r²SCAN DFPT permittivity and Born charges with their ground state (14 atoms, 60 k-points, further k-points of its own for the field's response): 26 s on 16 vCPUs (Intel Xeon).", "Our DFT code, RPA@r²SCAN dielectric matrix at one q-point with its ground state (14 atoms, 3 k-points, 1,134 empty bands, 150 eV screening cutoff): 13 s on 16 vCPUs (AMD EPYC).", "Our DFT code, DD-RSH-CAM single point (14 atoms, 36 k-points): 79 s on 16 vCPUs (AMD EPYC).", "Our DFT code, DD-RSH-CAM's screened stand-in single point with band energies (14 atoms, 36 k-points, bands at 3 k-points): 68 s on 16 vCPUs (AMD EPYC).", "Our DFT code, r²SCAN single point (14 atoms, 36 k-points): 8 s on 4 vCPUs (AMD EPYC).", "Our DFT code, HSE06 single point with band energies (14 atoms, 36 k-points, bands at 3 k-points): 80 s on 16 vCPUs (AMD EPYC).", "Our DFT code, r²SCAN single point with band energies (14 atoms, 81 k-points, bands at 4 k-points): 13 s on 4 vCPUs (AMD EPYC).", "Our DFT code, r²SCAN DFPT Γ-point phonons, permittivity and Born charges with their ground state (14 atoms, 60 k-points, further k-points of its own for the field's response): 60 s on 16 vCPUs (AMD EPYC).", "pydefect, finite-size charge corrections, 21 runs: 2 to 5 s each on 4 vCPUs, summing to 61 s.", "Its runs, timed or not, include those on the perfect crystal, and the semilocal search for the defect's structures."]}}